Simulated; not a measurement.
{"formula": "Ca2HfRh4As3", "space_group": "P-4m2", "property": "optical response and colour of a metal", "method": {"name": "r²SCAN", "program": "dft", "known_error": "In our tests on 21 metals, its reflectance near 633 nm missed the measured one by 4 percentage points in the median, but by 19 to 28 in copper, TiN and AuAl₂, and in an earlier test by 38 in VN."}, "notes": ["The spectrum is that of independent particles, without local fields or spin–orbit coupling. The free electrons' damping isn't calculated, but taken as 0.1 eV. The transitions between bands are smeared by 0.1 eV, and their lifetimes, which would smooth peaks and dips, are left out.", "A reflectance is a flat surface's at normal incidence, and the colour is that of its mirror reflection in daylight. They and ε are means over polarisations. The film is free-standing and has that mean ε, and the sunlight is AM1.5G. The sphere is far smaller than the wavelength, and a value for a range is a mean over photon energy.", "The lowest plasmon is taken as the first energy at which ε₁ rises through zero with an ε₂ under 2, or under 5 if that zero is sharp. The strongest peak of energy loss can lie far higher. Over 8 eV ε₁ often grazes zero, so the plasmon can be many eV wide, and another zero could have counted. Its energy hasn't been tested against measurement."], "values": {"unscreened_plasma_energy_of_free_electrons_eV": 2.8, "least_unscreened_plasma_energy_over_polarisations_eV": 2.61, "polarisation_of_plasmon_and_onset": "none, as they are those of the mean ε", "lowest_plasmon_eV": 16.72, "interband_onset_eV": null, "reflectance_percent": {"450 nm": 44, "550 nm": 45, "633 nm": 45, "650 nm": 45}, "permittivity_at_633_nm": {"ε1": 4.9, "ε2": 16}, "interband_ε2": {"0.5 eV": 52, "0.75 eV": 33, "1 eV": 20, "1.25 eV": 21, "1.5 eV": 13, "2 eV": 16, "3 eV": 14, "5 eV": 8.0}, "colour_CIELAB": {"L*": 73, "a*": 1, "b*": 1, "C*": 1}, "sunlight_absorbed_by_an_opaque_piece_percent": 51, "daylight_through_a_10_nm_film_percent": 32, "width_of_hyperbolic_range_eV": 0.0, "absorption_of_a_small_sphere_in_water_um2_per_um3": {"400 to 700 nm": 14, "700 to 1350 nm": 7.1}, "mean_interband_ε2_from_800_to_2500_nm": 26}, "structure": {"cell": {"a": 4.073, "c": 11.003}, "sites": [["Ca", "2g", 0, 0.5, 0.268], ["Hf", "1a", 0, 0, 0], ["Rh", "1c", 0.5, 0.5, 0.5], ["Rh", "1d", 0, 0, 0.5], ["Rh", "2g", 0, 0.5, 0.8526], ["As", "1b", 0.5, 0.5, 0], ["As", "2g", 0, 0.5, 0.6313]], "relaxed_in": "r²SCAN", "starting_structure": "a calculated one from the Alexandria database"}, "ground_state": {"method": "r²SCAN", "program": "dft", "energy_above_hull_meV_per_atom": 79, "magnetic_order": "none"}, "notes_on_the_results": {"notes": ["The free electrons' plasma energy is 2.80 eV (2.9 across c and 2.6 along c). The mean ε₁ first rises through zero at 1.03 eV, but with an ε₂ of 21 that is too damped to count as a plasmon. The lowest zero that is sharp, or has little loss, is the plasmon at 16.72 eV.", "Up to 8 eV, the mean ε₂ of the transitions between bands has a local peak of 16 at 1.9 eV. It is already over 1 at 0.3 eV, the lowest energy that is looked at, so no onset is given. A clear window, in which it stays under 1 just above the plasmon, is looked for only where the plasmon lies under 5 eV.", "At 633 nm, by axis, ε is 7.8 + 12i across c and −0.81 + 24i along c. Depending on the polarisation, it reflects 40% across c and 57% along c, a contrast of 17 points.", "The absorption of a small sphere of it in water has no strong, clear peak between 0.5 and 5 eV, but rises to 47 μm² per μm³ by 5 eV. The sphere's plasmon needs ε₁ near −3.5 and a small ε₂.", "From 5.55 eV to 6.68 eV, ε₁ is negative for one polarisation and positive for another, and that is the widest of several such stretches. But to count as hyperbolic it has to be larger in size than ε₂ in both, and no such range is 0.05 eV wide. Within that stretch it comes nearest at 5.85 eV, where ε is 0.82 + 6.3i across c and −0.89 + 6.9i along c."]}, "run_times": {"this_property": ["r²SCAN single point with independent-particle optics (10 atoms, 324 k-points, 162-point k-mesh for the optics, 170 bands, k·p interpolation between the k-points): 2.6 min on 4 vCPUs (AMD EPYC)."]}}